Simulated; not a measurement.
{"formula": "ZnP2", "space_group": "P2_1/c", "property": "relaxed structure and formation energy", "method": {"name": "r²SCAN", "program": "dft", "known_error": "On compounds other than oxides and halides in our tests, it missed measured formation enthalpies by 0.06 eV per atom and volumes by 1.6% on average. Its competing phases and elements may have used one too. Put on one zero, their energies agreed within 0.13 meV per atom in nine of ten, but about one magnetic run in fifty ended in another state."}, "notes": ["A learned potential took the relaxation's first steps, and DFT finished it. No distortion of lower symmetry was looked for, except any that an order of spins or orbitals brings, so the crystal may be unstable against one.", "The hull is built from a list of measured and predicted phases of these elements, in the same method. Most of those were relaxed by a learned potential and then loosely by DFT, which in a few left the potential's cell as it was.", "A label such as Zn1 counts that element's sites, in the structure's order.", "The formation energy is relative to hcp Zn and black P (measured enthalpies usually start from red P or else from white P, which lies higher)."], "values": {"formation_energy_eV_per_atom": -0.33, "energy_above_hull_meV_per_atom": 0, "cohesive_energy_eV_per_atom": 3.08, "band_gap_eV": 0.97, "gap_is_direct": true, "least_direct_gap_eV": 0.97, "density_g_per_cm3": 3.59, "volume_Å3_per_atom": 19.62, "magnetic_order": "none", "dimensions_of_bonding": 3, "is_polar": false, "nearest_neighbours_Å": {"P–P": 2.19, "Zn–P": 2.33}, "neighbours": {"Zn1": "4 P (2 at 2.33, 1 at 2.35 and 1 at 2.38 Å) [ZnP₄ tetrahedron]", "Zn2": "4 P (1 at 2.35, 2 at 2.41 and 1 at 2.42 Å) [ZnP₄ tetrahedron, angles 102 to 125°]", "P1": "2 P at 2.19 and 2.20 Å and 2 Zn at 2.33 Å", "P2": "2 P at 2.20 and 2.22 Å and 2 Zn at 2.38 and 2.42 Å", "P3": "2 P at 2.19 and 2.21 Å and 2 Zn at 2.35 and 2.41 Å", "P4": "2 P at 2.21 and 2.22 Å and 2 Zn at 2.35 and 2.41 Å"}, "shortest_distances_of_other_pairs_Å": {"Zn–Zn": 3.77}, "lowest_mixture_of_other_formulas": [{"formula": "Zn7P10", "space_group": "Fdd2", "share_of_atoms": 0.63, "formation_energy_eV_per_atom": -0.244, "structure_is_from": "the Materials Project"}, {"formula": "ZnP4", "space_group": "P4_12_12", "share_of_atoms": 0.37, "formation_energy_eV_per_atom": -0.15, "structure_is_from": "the Materials Project"}], "energy_above_that_mixture_meV_per_atom": -121}, "measured": ["The measured band gap is 1.6 eV, a direct gap, at an unstated temperature, from exciton absorption spectra, taken here to be of the form with space group P2_1/c (quoted by Yeshchenko et al., arXiv:cond-mat/0103388, 2001).", "A measured gap includes the effects of vibrations and of spin–orbit coupling, which usually narrow it, and an optical one is lower again by the exciton's binding. Where the gap is indirect, a value that isn't said to be direct or indirect may be the lowest direct gap.", "Measured: band gap 1.6 eV (beta, monoclinic, exciton optical spectroscopy).", "Measured: density 3.55 g/cm³ (β, monoclinic).", "Measured on ZnP2 (phase not stated): formation enthalpy -101.7 kJ/mol (298 K, relative to white phosphorus).", "Measured on ZnP2 (tetragonal, P41212): formation enthalpy -101.7 kJ/mol (298 K).", "Measured on ZnP2 (tetragonal, P41212): formation enthalpy -101.7 kJ/mol, or -0.3513 eV/atom (298 K).", "Measured on ZnP2 (P41212): volume 19.99 Å³/atom (diffraction).", "Measured on ZnP2 (P43212): volume 19.82 Å³/atom (diffraction)."], "structure": {"cell": {"a": 8.811, "b": 7.264, "c": 7.533, "beta": 102.34}, "sites": [["Zn", "4e", 0.082, 0.2471, 0.3945], ["Zn", "4e", 0.3923, 0.5962, 0.2243], ["P", "4e", 0.0766, 0.744, 0.8948], ["P", "4e", 0.2351, 0.5191, 0.44], ["P", "4e", 0.242, 0.5157, 0.9282], ["P", "4e", 0.3756, 0.573, 0.7165]], "relaxed_in": "r²SCAN", "before_relaxation": {"source": "a calculated one from the Materials Project", "space_group": "P2_1/c", "cell": {"a": 8.808, "b": 7.256, "c": 7.527, "beta": 102.36}, "sites": [["Zn", "4e", 0.0819, 0.2468, 0.3945], ["Zn", "4e", 0.3921, 0.5948, 0.2246], ["P", "4e", 0.0771, 0.7438, 0.895], ["P", "4e", 0.2349, 0.5194, 0.441], ["P", "4e", 0.242, 0.5159, 0.9278], ["P", "4e", 0.3752, 0.5735, 0.7167]]}}, "notes_on_the_results": {"notes": ["Through its 4 P, each Zn shares corners with 4 Zn (Zn–P–Zn 108 to 120°).", "Another structure of this formula, a measured one (COD 2310696) in space group P4_12_12, lies 1 meV per atom below the crystal, which counts as a tie, and has nearly the same volume.", "The relaxed crystal is itself among the listed phases, one from the Materials Project, and the Materials Project or the COD lists a sample in its space group.", "No moments survive from a start with parallel spins.", "The band gap is direct, at Γ.", "At its size, the gap in r²SCAN is typically 20 to 40% too narrow, by our tests, and can be under half the real one."]}, "run_times": {"relaxation_and_ground_state": ["r²SCAN single point, 3 runs (24 atoms): from 14 s (24 k-points, spin-polarised) to 42 s (128 k-points) on 4 vCPUs, summing to 81 s.", "r²SCAN relaxation (24 atoms, 40 k-points, 5 steps): 26 s on 4 vCPUs (AMD EPYC 9R45).", "r²SCAN single point with band energies (24 atoms, 54 k-points, bands at 113 k-points): 3 s on one H100 GPU.", "r²SCAN single point with band energies (24 atoms, 54 k-points, bands at 11 k-points): 42 s on 4 vCPUs (Intel Xeon Platinum 8375C).", "Together these used 9.9 vCPU-minutes and 3 s of an H100."]}}